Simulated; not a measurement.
{"formula": "CsFe2Se3", "space_group": "Cmcm", "property": "orbital make-up of the electronic states", "method": {"name": "r²SCAN+rVV10, with Löwdin's projections of the states", "program": "our DFT code", "known_error": "In our tests on 61 crystals, our DFT code and VASP agreed within 0.05 eV on a centre and 1 point on a share nine times in ten, but another choice of orbitals often changes a share by 10 to 60% of itself, and typically moves a centre by 0.1 eV, or by 0.3 for an early metal's d and 0.7 for a metal's p."}, "notes": ["Our DFT code projects the states on free atoms' orbitals, made orthogonal by Löwdin's method, and our own script averages over energy, so counts and shares are approximate.", "A shell's centre is the mean energy of the middle 80% of its filled states, over all its element's atoms, and its marks are the means around their 10% and 90% points. Its count includes its share of the bonds, so a formally empty shell has one too.", "Energies are from the valence-band top, and states are counted down to −12 eV, or −17 for Cs 5p and Se 4p. A shell may have gaps between its marks, so its centre is a mean and needn't be a level. Weight in a distant band can pull a mark far out, and the centre too.", "The shares of the highest filled and the lowest empty state are means over any states that are degenerate with them. Those within 0.3 eV can differ, since a flatter band nearby can outweigh that state.", "The rest of the states lies in shells that aren't named, such as most elements' outer s, or in no orbital, as between the atoms. Most metals' empty p shells aren't projected on, so their neighbours' counts and shares take in part of that weight.", "The empty d shell of Cs isn't projected on, so the other atoms' shares take in part of that weight.", "These states are calculated without spin–orbit coupling, which would split Cs 5p and Se 4p.", "The remaining notes are on the crystal's structure and ground state.", "Without a U, the gap in r²SCAN+rVV10 of a compound with moments on an open d shell can be several times too narrow.", "r²SCAN+rVV10 can choose the wrong magnetic order, or give one to a crystal that really has none."], "values": {"filled_shells": {"Cs 5p": {"electrons_per_atom": 6.0, "centre_eV": -7.98, "lower_mark_eV": -8.1, "upper_mark_eV": -7.8}, "Fe 3d": {"electrons_per_atom": 6.4, "centre_eV": -3.09, "lower_mark_eV": -4.7, "upper_mark_eV": -0.6}, "Se 4p": {"electrons_per_atom": 4.8, "centre_eV": -2.5, "lower_mark_eV": -4.7, "upper_mark_eV": -0.6}}, "shares_within_0.3_eV_of_the_valence_band_top_percent": {"Fe 3d": 56, "Se 4p": 39, "the rest": 5}, "shares_within_0.3_eV_of_the_conduction_band_bottom_percent": {"Fe 3d": 75, "Se 4p": 19, "the rest": 7}, "shares_of_the_highest_filled_state_percent": {"Se 4p": 64, "Fe 3d": 32, "the rest": 3}, "shares_of_the_lowest_empty_state_percent": {"Fe 3d": 71, "Se 4p": 20, "the rest": 9}}, "structure": {"cell": {"a": 9.711, "b": 11.84, "c": 5.733}, "sites": [["Cs", "4c", 0, 0.1626, 0.25], ["Fe", "8e", 0.3615, 0, 0], ["Se", "4c", 0, 0.6225, 0.25], ["Se", "8g", 0.2295, 0.8874, 0.25]], "relaxed_in": "r²SCAN+rVV10", "starting_structure": "a calculated one from the Materials Project"}, "ground_state": {"method": "r²SCAN+rVV10", "program": "our DFT code", "energy_above_hull_meV_per_atom": 0, "magnetic_order": "antiferromagnetic"}, "notes_on_the_results": {"notes": ["The highest energy at which Cs 5p holds most of the states is −7.83 eV, and the next band begins 2.45 eV above that."]}, "run_times": {"this_property": ["Our DFT code, r²SCAN+rVV10 single point with density of states (24 atoms, 60 k-points, 320-point k-mesh for the density of states, spin-polarised): 5.1 min on 16 vCPUs (AMD EPYC)."]}}